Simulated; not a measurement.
{"formula": "Sr2CaRh", "space_group": "Cmcm", "property": "optical response and colour of a metal", "method": {"name": "r²SCAN+rVV10", "program": "dft", "known_error": "In our tests on 21 metals, its reflectance near 633 nm missed the measured one by 4 percentage points in the median, but by 19 to 28 in copper, TiN and AuAl₂, and in an earlier test by 38 in VN."}, "notes": ["The spectrum is that of independent particles, without local fields or spin–orbit coupling. The free electrons' damping isn't calculated, but taken as 0.1 eV. The transitions between bands are smeared by 0.1 eV, and their lifetimes, which would smooth peaks and dips, are left out.", "A reflectance is a flat surface's at normal incidence, and the colour is that of its mirror reflection in daylight. They and ε are means over polarisations. The film is free-standing and has that mean ε, and the sunlight is AM1.5G. The sphere is far smaller than the wavelength, and a value for a range is a mean over photon energy.", "Local fields would change ε most for light polarised perpendicular to its layers.", "The lowest plasmon is taken as the first energy at which ε₁ rises through zero with an ε₂ under 2, or under 5 if that zero is sharp. The strongest peak of energy loss can lie far higher."], "values": {"unscreened_plasma_energy_of_free_electrons_eV": 2.9, "least_unscreened_plasma_energy_over_polarisations_eV": 2.51, "polarisation_of_plasmon_and_onset": "along a", "lowest_plasmon_eV": 5.93, "interband_onset_eV": null, "reflectance_percent": {"450 nm": 49, "550 nm": 51, "633 nm": 54, "650 nm": 55}, "permittivity_at_633_nm": {"ε1": -4.5, "ε2": 12}, "interband_ε2": {"0.5 eV": 33, "0.75 eV": 35, "1 eV": 26, "1.25 eV": 20, "1.5 eV": 14, "2 eV": 11, "3 eV": 6.1, "5 eV": 2.4}, "plasmonic_quality_−ε1/ε2_at_633_nm": 0.39, "colour_CIELAB": {"L*": 77, "a*": 1, "b*": 2, "C*": 3}, "sunlight_absorbed_by_an_opaque_piece_percent": 44, "daylight_through_a_10_nm_film_percent": 40, "width_of_hyperbolic_range_eV": 0.0, "absorption_of_a_small_sphere_in_water_um2_per_um3": {"400 to 700 nm": 32, "700 to 1350 nm": 8.0}, "mean_interband_ε2_from_800_to_2500_nm": 26}, "structure": {"cell": {"a": 4.131, "b": 13.457, "c": 9.893}, "sites": [["Sr", "8f", 0, 0.1473, 0.071], ["Ca", "4c", 0, 0.4052, 0.25], ["Rh", "4c", 0, 0.7628, 0.25]], "relaxed_in": "r²SCAN+rVV10", "starting_structure": "a calculated one from the Alexandria database"}, "ground_state": {"method": "r²SCAN+rVV10", "program": "dft", "energy_above_hull_meV_per_atom": 36, "magnetic_order": "none"}, "notes_on_the_results": {"notes": ["The free electrons' plasma energy is 2.90 eV (3.3 along a, 2.8 along b and 2.5 along c). The plasmon is given for light polarised along a, where the crystal conducts best. With the transitions between bands, the lowest plasmon lies at 5.93 eV, where that polarisation's ε₁ rises through zero and ε₂, with the free electrons' part, is 1.9. By axis, the lowest plasmons are: 5.93 eV along a, 5.80 eV along b and 6.79 eV (a zero at 0.38 eV is too damped) along c.", "Up to 8 eV, the mean ε₂ of the transitions between bands has a local peak of 2.1 at 6.4 eV. For light polarised along a, the ε₂ of the transitions between bands is already over 1 at 0.3 eV, the lowest energy that is looked at, so no onset is given. A clear window, in which it stays under 1 just above the plasmon, is looked for only where the plasmon lies under 5 eV.", "At 633 nm, by axis, ε is −2.1 + 10i along a, −5.0 + 9.3i along b and −6.4 + 16i along c. Depending on the polarisation, it reflects 47% along a, 55% along b and 59% along c, a contrast of 12 points.", "Between 0.5 and 5 eV, a small sphere of it in water absorbs with its most prominent peak at 4.52 eV, where its cross-section for each volume is 119 μm² per μm³ and ε is −1.9 + 2.6i for the polarisation that absorbs most. The sphere's plasmon needs ε₁ near −3.5 and a small ε₂.", "From 0.39 eV to 1.15 eV, ε₁ is negative for one polarisation and positive for another, and that is the widest of several such stretches. But to count as hyperbolic it has to be larger in size than ε₂ in both, and no such range is 0.05 eV wide. Within that stretch it comes nearest at 0.54 eV, where ε is −15 + 41i along a, −17 + 42i along b and 14 + 34i along c."]}, "run_times": {"this_property": ["r²SCAN+rVV10 single point with independent-particle optics (8 atoms, 288 k-points, 144-point k-mesh for the optics, 162 bands, k·p interpolation between the k-points): 2.4 min on 4 vCPUs (AMD EPYC)."]}}